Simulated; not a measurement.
{"reaction": "ZrEt(OMe)3 → ZrH(OMe)3 + C2H4", "what": "β-Hydride elimination from Et in ethyltrimethoxozirconium, in the gas", "ligands": {"Et": "ethyl", "OMe": "methoxo"}, "about": "Each species is calculated as one uncharged molecule in vacuum, in its lowest form found, whatever its form in a real solid, liquid or vapour. Molecules are chosen to fill series, and some have never been made.", "series": ["β-Hydride elimination from Et in MEt(OMe)3, in the gas", "β-Hydride elimination from X in Zr(OMe)3X, in the gas", "β-Hydride elimination from Et in ZrEtZ3, in the gas"], "method": {"program": "The DFT code, in Gaussian basis sets, with all electrons and scalar relativity (X2C).", "structures": "Shapes, conformers and spins were searched with the learned potential OrbMol-v2. The lowest few of each spin were then relaxed in PBE0-D3(BJ), which also gave the harmonic vibrations. That used x2c-TZVPPall on C and H, and the energies' basis on other atoms.", "energies": "Single points on those structures, each with a search for lower electronic states, in x2c-TZVPPall (quadruple zeta from K on) with added diffuse functions, and with no counterpoise correction. Open shells are unrestricted, and so is a singlet where that lowers it. Each species has the spin that is lowest in ωB97M-V, which is the main method. ωB97M(2) is a double hybrid.", "CCSD(T)": "On restricted Hartree–Fock orbitals, in x2c-TZVPPall, plus MP2's change on going to x2c-QZVPPall with added diffuse functions. Hf to Hg instead have cc-pwCVTZ-PP and cc-pwCVQZ-PP, with core potentials. The valence is correlated, with any shells just under it, and the rest is frozen. It isn't extrapolated to a complete basis.", "thermal_terms": "An ideal gas at 1 bar, of rigid rotors with PBE0-D3(BJ)'s unscaled harmonic vibrations. The entropy of modes under about 100 cm⁻¹ is damped by Grimme's formula. Only one conformer counts, so entropies and free energies of floppy molecules are rough. All the methods share these terms, and the spin–orbit shift.", "charges_and_bond_orders": "Intrinsic charges and spin populations come from the DFT code's own form of intrinsic atomic orbitals, and bond orders are Wiberg–Mayer indices in similar orbitals.", "spin_orbit_coupling": "Its shift is that of self-consistent two-component PBE0, in a triple-zeta basis with spin–orbit core potentials on heavy atoms. A light degenerate radical has its first-order lowering instead, and a free F, Cl or Br atom has its hydride's shift plus that lowering (an atom's from the DFT code's built-in PBE atom)."}, "check_against_measurements": "This kind of step is unchecked, as the check had no such case. On 16 measured enthalpies of reductive elimination (of H2, CH4, SiH4 or a halogen, mostly from groups 13 and 14), ωB97M-V is off by a mean of 11 kJ/mol (3.7%), and passes the marks that were set beforehand.", "check_of_the_search": "Of 139 random reactions that were searched again, with 2.5 times the effort and other random starts, 0 of 263 species and 2 of 32 saddles came out over 4 kJ/mol lower. The largest fall in a barrier was 41 kJ/mol (13%). The reaction enthalpies moved by a mean of 0.1 kJ/mol (0.04%). That leaves out 1 whose repeat hadn't ended.", "products_less_reactants": {"enthalpy_at_298_K_kJ_per_mol": {"ωB97M-V": 113.7, "PBE0-D3(BJ)": 130.4, "r²SCAN-D4": 124.8, "ωB97M(2)": 116.0, "CCSD(T)": 113.5}, "agreement": "The 5 values agree on its sign. They span 17 kJ/mol, or 15% of ωB97M-V's.", "its_parts_kJ_per_mol": {"ωB97M-V electronic energy": 129.2, "spin–orbit shift": 0.0, "PBE0-D3(BJ) zero-point energy": -16.1, "heating to 298 K": 0.5}, "PBE0-D3(BJ)_entropy_at_298_K_J_per_mol_K": 140, "ωB97M-V_Gibbs_energy_at_1_bar_kJ_per_mol": {"298 K": 72, "500 K": 41, "700 K": 11}, "D3(BJ)_dispersion's_part_of_PBE0's_value_kJ_per_mol": 10.3}, "barrier": {"path": "One step, in the reactant's spin, in which a hydrogen moves from the ligand's β carbon to the centre, through a four-membered ring. No other mechanism was searched, and one may be faster.", "search": "It's the lowest found in 40 tries with the learned potential OrbMol-v2, refined in PBE0-D3(BJ). Only the potential's own saddle, which lies close by, was followed downhill to both sides.", "check_against_measurements": "This reaction counts as unchecked, as the check had too few cases like it. A check on 9 measured activation energies (of β-hydride elimination from alkyls of B, Al and Ga, and of the decay of SiH4, Si2H6 and GeH4) missed its marks, as only 5 gave a saddle in PBE0. With ωB97M-V added for such saddles, 9 of the same cases give one, and ωB97M-V is off by a mean of 10 kJ/mol (6.3%), and most on Si2H6, whose saddle lies under its products. Its changes between like molecules are 83% off, and too few are clear for a verdict.", "from_the_separate_reactants_to_the_saddle_without_tunnelling": {"enthalpy_at_298_K_kJ_per_mol": {"ωB97M-V": 135.8, "PBE0-D3(BJ)": 137.4, "r²SCAN-D4": 127.1, "ωB97M(2)": 139.0, "CCSD(T)": 138.2}, "agreement": "The 5 values agree on its sign. They span 12 kJ/mol, or 9% of ωB97M-V's.", "its_parts_kJ_per_mol": {"ωB97M-V electronic energy": 149.0, "spin–orbit shift": 0.0, "PBE0-D3(BJ) zero-point energy": -11.0, "heating to 298 K": -2.2}, "PBE0-D3(BJ)_entropy_at_298_K_J_per_mol_K": -16, "ωB97M-V_Gibbs_energy_at_1_bar_kJ_per_mol": {"298 K": 141, "500 K": 143, "700 K": 146}, "D3(BJ)_dispersion's_part_of_PBE0's_value_kJ_per_mol": -1.9}, "saddle_in_PBE0-D3(BJ)": {"imaginary_wavenumber_cm⁻¹": 310, "breaking": [{"bond": "C–H", "length_Å": 1.801, "order": 0.26}, {"bond": "Zr–C", "length_Å": 2.55, "order": 0.3}], "forming": [{"bond": "Zr–H", "length_Å": 1.914, "order": 0.54}], "moving_hydrogen's_intrinsic_charge_e": -0.24, "centre's_intrinsic_charge_e": 1.47, "atoms_Å": "Zr 0.000 0.000 0.000; C -2.264 -0.883 1.178; C -1.468 -0.227 2.073; H -1.578 -0.968 -0.485; H -2.293 -1.965 1.142; H -3.116 -0.394 0.723; H -0.774 -0.771 2.700; H -1.611 0.827 2.275; C 0.506 -0.575 -3.180; O 0.527 -0.209 -1.844; H 0.553 0.310 -3.825; H 1.363 -1.214 -3.420; H -0.409 -1.126 -3.422; C 2.545 -1.510 1.451; O 1.367 -0.965 0.968; H 2.357 -2.095 2.358; H 3.270 -0.727 1.700; H 3.002 -2.173 0.708; C 0.012 3.279 0.015; O -0.179 1.917 0.184; H 0.258 3.517 -1.026; H -0.896 3.831 0.283; H 0.827 3.644 0.650"}}, "rates": {"method": "Transition-state theory for this one path, with no tunnelling or recrossing. It's capped where the step or its reverse would outrun the collisions of hard spheres 5 Å across. It's the forward rate alone, in the high-pressure limit, so a small molecule at a reactor's pressure can be far slower, and a surface far faster. The rates aren't checked against measurements, and an error of 10 kJ/mol changes one 8-fold at 300 °C. The methods share their entropies, whose error can be tenfold too, and isn't in the spread.", "200 °C": {"log10_of_the_rate_per_s": {"ωB97M-V": -2.8, "PBE0-D3(BJ)": -3.0, "r²SCAN-D4": -1.8, "ωB97M(2)": -3.1, "CCSD(T)": -3.1}, "spread_across_methods_in_powers_of_ten": 1.3, "in_ωB97M-V": {"set_by": "the saddle", "ΔH_kJ_per_mol": 135, "log10_of_the_prefactor_of_exp(−ΔH/RT)_per_s": 12.1}}, "300 °C": {"log10_of_the_rate_per_s": {"ωB97M-V": -0.1, "PBE0-D3(BJ)": -0.2, "r²SCAN-D4": 0.7, "ωB97M(2)": -0.4, "CCSD(T)": -0.3}, "spread_across_methods_in_powers_of_ten": 1.1, "in_ωB97M-V": {"set_by": "the saddle", "ΔH_kJ_per_mol": 135, "log10_of_the_prefactor_of_exp(−ΔH/RT)_per_s": 12.2}}, "400 °C": {"log10_of_the_rate_per_s": {"ωB97M-V": 1.8, "PBE0-D3(BJ)": 1.7, "r²SCAN-D4": 2.5, "ωB97M(2)": 1.6, "CCSD(T)": 1.7}, "spread_across_methods_in_powers_of_ten": 0.9, "in_ωB97M-V": {"set_by": "the saddle", "ΔH_kJ_per_mol": 135, "log10_of_the_prefactor_of_exp(−ΔH/RT)_per_s": 12.3}}}, "species": [{"species": "ZrEt(OMe)3", "name": "ethyltrimethoxozirconium", "formula": "C5H14O3Zr", "spin": "singlet", "starts_relaxed": {"by the learned potential": 32, "by DFT, until clearly higher": 1}, "in_PBE0-D3(BJ)": {"bonds_to_the_centre": [{"ligand": "Et", "count": 1, "distances_Å": {"Zr–C": 2.242}, "bond_order": 0.82, "relaxed_force_constant_N_per_m": 173, "ligand's_intrinsic_charge_e": -0.4}, {"ligand": "OMe", "count": 3, "distances_Å": {"Zr–O": 1.922}, "bond_order": 0.98, "relaxed_force_constant_N_per_m": 375, "ligand's_intrinsic_charge_e": -0.38}], "angles_degrees": {"C–Zr–O": [104, 105], "O–Zr–O": [114]}, "centre's_charge_e": {"intrinsic": 1.55, "Bader": 2.51}, "dipole_moment_D": 1.82, "highest_filled_level_eV": -6.39, "orbital_gap_eV": 6.05, "zero_point_energy_kJ_per_mol": 491.8, "entropy_at_298_K_J_per_mol_K": 543, "strongest_harmonic_infrared_bands_[cm⁻¹,km/mol]": [[531, 128], [1208, 1341], [1252, 166], [3006, 411], [3073, 252]], "atoms_Å": "Zr 0.000 0.000 0.000; C -3.090 -0.494 0.464; C -1.754 -0.844 1.114; H -3.239 0.588 0.404; H -3.153 -0.880 -0.558; H -3.949 -0.901 1.009; H -1.632 -1.933 1.180; H -1.720 -0.474 2.147; C -0.154 -1.194 -3.078; O -0.154 -0.739 -1.768; H -0.047 -0.363 -3.782; H 0.669 -1.896 -3.248; H -1.093 -1.711 -3.303; C 2.768 -0.953 1.528; O 1.554 -0.601 0.958; H 2.614 -1.675 2.336; H 3.274 -0.076 1.946; H 3.432 -1.409 0.786; C -0.320 3.288 0.040; O -0.260 1.903 0.069; H -0.219 3.664 -0.984; H -1.279 3.638 0.436; H 0.479 3.727 0.646"}}, {"species": "ZrH(OMe)3", "name": "hydridotrimethoxozirconium", "formula": "C3H10O3Zr", "spin": "singlet", "starts_relaxed": {"by the learned potential": 32, "by DFT, until clearly higher": 1}, "in_PBE0-D3(BJ)": {"bonds_to_the_centre": [{"ligand": "H", "count": 1, "distances_Å": {"Zr–H": 1.874}, "bond_order": 0.83, "relaxed_force_constant_N_per_m": 151, "ligand's_intrinsic_charge_e": -0.36}, {"ligand": "OMe", "count": 3, "distances_Å": {"Zr–O": 1.913}, "bond_order": 1.01, "relaxed_force_constant_N_per_m": 387, "ligand's_intrinsic_charge_e": -0.37}], "angles_degrees": {"H–Zr–O": [106], "O–Zr–O": [113]}, "centre's_charge_e": {"intrinsic": 1.47, "Bader": 2.5}, "dipole_moment_D": 2.9, "highest_filled_level_eV": -7.35, "orbital_gap_eV": 7.01, "zero_point_energy_kJ_per_mol": 341.6, "entropy_at_298_K_J_per_mol_K": 464, "strongest_harmonic_infrared_bands_[cm⁻¹,km/mol]": [[582, 430], [1206, 1340], [1632, 380], [3012, 315], [3082, 199]], "atoms_Å": "Zr 0.000 0.000 0.000; H -0.696 -1.569 -0.754; C 2.062 -0.812 2.438; O 1.179 -0.575 1.393; H 1.686 -0.382 3.371; H 2.193 -1.888 2.585; H 3.043 -0.373 2.226; C -2.488 1.809 1.182; O -1.511 0.974 0.655; H -2.536 2.751 0.626; H -2.279 2.038 2.232; H -3.468 1.327 1.125; C 1.611 1.687 -2.327; O 0.908 0.903 -1.421; H 1.586 1.231 -3.321; H 1.172 2.687 -2.398; H 2.657 1.790 -2.023"}}, {"species": "C2H4", "name": "ethylene", "formula": "C2H4", "smiles": "C=C", "spin": "singlet"}], "run_times": ["search over shapes, conformers and spins, with the learned potential OrbMol-v2, 3 runs (6 to 23 atoms): 14 to 155 s each on 4 vCPUs (AMD EPYC).", "PBE0-D3(BJ) relaxations and vibrations, in the DFT code, 2 runs (17 to 23 atoms): 176 to 335 s each on 8 vCPUs (AMD EPYC).", "single points in four functionals, with PBE0's charges and bond orders, in the DFT code, 3 runs (17 to 23 atoms): 104 to 209 s each on 8 vCPUs (AMD EPYC).", "PBE0-D3(BJ) relaxations and vibrations, in the DFT code (6 atoms): 10 s on 4 vCPUs (AMD EPYC).", "single points in four functionals, with PBE0's charges and bond orders, in the DFT code (6 atoms): 17 s on 4 vCPUs (AMD EPYC).", "PBE0 single points without and with spin–orbit coupling, in the DFT code, 2 runs (23 atoms): 24 to 73 s each on 8 vCPUs (AMD EPYC, Intel Xeon).", "CCSD(T) in a triple-zeta basis, and MP2 in a quadruple-zeta one, in the DFT code, 2 runs (23 atoms): 22 to 28 s each on one H200.", "PBE0 single points without and with spin–orbit coupling, in the DFT code, 2 runs (6 to 17 atoms): 3 to 13 s each on 4 vCPUs (AMD EPYC).", "CCSD(T) in a triple-zeta basis, and MP2 in a quadruple-zeta one, in the DFT code (17 atoms): 329 s on 16 vCPUs (AMD EPYC).", "CCSD(T) in a triple-zeta basis, and MP2 in a quadruple-zeta one, in the DFT code (6 atoms): 5 s on 4 vCPUs (AMD EPYC).", "search for the saddle point, with the learned potential OrbMol-v2 (23 atoms): 699 s on 4 vCPUs (AMD EPYC).", "PBE0-D3(BJ) saddle search and vibrations, in the DFT code (23 atoms): 229 s on 8 vCPUs (AMD EPYC)."]}